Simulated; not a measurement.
{"formula": "Li3Y3ZrSe8", "space_group": "R-3m", "property": "orbital make-up of the electronic states", "method": {"name": "r²SCAN, with Löwdin's projections of the states", "program": "our DFT code", "known_error": "In our tests on 61 crystals, our DFT code and VASP agreed within 0.05 eV on a centre and 1 point on a share nine times in ten, but another choice of orbitals often changes a share by 10 to 60% of itself, and typically moves a centre by 0.1 eV, or by 0.3 for an early metal's d and 0.7 for a metal's p."}, "notes": ["Our DFT code projects the states on free atoms' orbitals, made orthogonal by Löwdin's method, and our own script averages over energy, so counts and shares are approximate.", "A shell's centre is the mean energy of the middle 80% of its filled states, over all its element's atoms, and its marks are the means around their 10% and 90% points. Its count includes its share of the bonds, so a formally empty shell has one too.", "Energies are from the valence-band top, and states are counted down to −17 eV. A shell may have gaps between its marks, so its centre is a mean and needn't be a level. Weight in a distant band can pull a mark far out, and the centre too.", "The shares of the highest filled and the lowest empty state are means over any states that are degenerate with them. Those within 0.3 eV can differ, since a flatter band nearby can outweigh that state.", "The rest of the states lies in shells that aren't named, such as most elements' outer s, or in no orbital, as between the atoms. Most metals' empty p shells aren't projected on, so their neighbours' counts and shares take in part of that weight.", "The d shell of Y is wide enough to take in part of the neighbours' states, so its weight in the filled states can be too high.", "These states are calculated without spin–orbit coupling, which would split Se 4p.", "The remaining notes are on the crystal's structure and ground state.", "The gap in r²SCAN is typically 20 to 30% too narrow, by our tests."], "values": {"filled_shells": {"Y 4d": {"electrons_per_atom": 1.8, "centre_eV": null, "lower_mark_eV": null, "upper_mark_eV": -1.2}, "Zr 4d": {"electrons_per_atom": 2.5, "centre_eV": null, "lower_mark_eV": null, "upper_mark_eV": -1.5}, "Se 4p": {"electrons_per_atom": 4.8, "centre_eV": -1.95, "lower_mark_eV": -3.3, "upper_mark_eV": -0.7}}, "shares_within_0.3_eV_of_the_valence_band_top_percent": {"Se 4p": 96, "Y 4d": 2, "Zr 4d": 1, "the rest": 2}, "shares_within_0.3_eV_of_the_conduction_band_bottom_percent": {"Zr 4d": 49, "Y 4d": 33, "Se 4p": 12, "the rest": 7}, "shares_of_the_highest_filled_state_percent": {"Se 4p": 98, "the rest": 2}, "shares_of_the_lowest_empty_state_percent": {"Zr 4d": 43, "Y 4d": 41, "Se 4p": 11, "the rest": 6}}, "structure": {"cell": {"a": 8.056, "c": 19.443}, "sites": [["Li", "9d", 0.5, 0, 0.5], ["Y", "9e", 0.5, 0, 0], ["Zr", "3a", 0, 0, 0], ["Se", "6c", 0, 0, 0.249], ["Se", "18h", 0.1589, 0.8411, 0.0811]], "relaxed_in": "r²SCAN", "starting_structure": "a calculated one from the Alexandria database"}, "ground_state": {"method": "r²SCAN", "program": "our DFT code", "energy_above_hull_meV_per_atom": 4, "magnetic_order": "none"}, "notes_on_the_results": {"notes": ["Part of Y 4d lies far down, among the s bands, which pull its lower mark down to −10.9 eV, and can pull its centre too, which comes out at −2.99 eV, so neither is given as a value.", "Part of Zr 4d lies far down, among the s bands, which pull its lower mark down to −8.3 eV, and can pull its centre too, which comes out at −2.66 eV, so neither is given as a value."]}, "run_times": {"this_property": ["Our DFT code, r²SCAN single point with density of states (15 atoms, 4×4×4 k-mesh, 9×9×9 k-mesh for the density of states): 37 s on 16 vCPUs (Intel Xeon)."]}}